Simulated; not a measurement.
{"material": "amorphous Hf₃₇Zr₃₃Sr₃₀ oxynitride with 41% N", "family": "amorphous high-κ oxides", "design": {"base": "Hf", "second": "Sr", "second_percent": 30, "third": "Zr", "third_percent": 33, "fourth": null, "fourth_percent": 0, "nitrogen": 41}, "nominal_atomic_percent": {"Hf": 15.35, "N": 23.99, "O": 34.53, "Sr": 12.44, "Zr": 13.69}, "method": "One cell of this glass, which learned potentials quenched from the melt and DFT then relaxed. One cell's values scatter about the glass's. Springs kept the hot anions from pairing. So fast a quench leaves more disorder than a real glass has, and the composition may really crystallise or unmix. VASP then calculated the cells in r²SCAN+rVV10 at one k-point, without spin. A cell counts as relaxed if no force is over 0.15 eV/Å. A learned potential proposes how the ions follow a strain or a field, and directions in which it slides are pinned. That can leave one cell's modulus a fifth too high. The moduli are Voigt's averages, an upper bound. Neighbours are counted within 1.32 times the cation's usual distance to its three nearest anions, and their means are over the cations. The mean bond length averages each kind of bond's median. The formation energy is from the elements' crystals and molecules, whose runs had their own cutoff and k-meshes, with no correction. The electrons' responses are plain r²SCAN's. The spectrum is of independent electrons on a finer mesh, with the empty bands raised by HSE06's shift. Tauc's line is fitted where α is 30,000 to 200,000 per cm, and no gap is given where it ends well below the cells' lowest transitions. The index is at 633 nm, from ε∞ in a finite field, with that spectrum's dispersion.", "check_against_measurements": {"summary": "Against measurements on dense films and bulk glasses of oxides and oxynitrides, this method's mean error, and its root-mean-square error in a change, were: density 1% low and 5% (45 cases); Young's modulus 18% low and 21% (29 cases); index 1% high and 3% (34 cases); dielectric constant κ 3% low and 37% (76 cases); Tauc gap 13% low and 23% (31 cases, and 1 with no value). Over amorphous materials of all sorts, they were 1% high and 2% for 50 bond lengths, and 1% high and 13% for 53 coordination numbers. No formation energy or thermal conductivity was compared.", "properties": {"density": {"bar": "met", "least_change_taken_as_resolved": "12%"}, "Young's modulus": {"bar": "missed, with an error in a change of 21% (23% among films), against a bar of 11% and 64% for predicting no change", "least_change_taken_as_resolved": "26%"}, "refractive index": {"bar": "missed, with an error in a change of 4.1% among films, against a bar of 3.5% and 19% for predicting no change", "least_change_taken_as_resolved": "7%"}, "dielectric constant κ": {"bar": "missed, with an error in a change of 37% (45% among films), against a bar of 15% and 90% for predicting no change", "least_change_taken_as_resolved": "57%"}, "Tauc gap": {"bar": "missed, with an error in a change of 23%, against a bar of 9% and 39% for predicting no change", "least_change_taken_as_resolved": "26%"}, "mean bond length": {"bar": "missed, with an error in a change of 2.7% among films, against a bar of 2% and 22% for predicting no change", "least_change_taken_as_resolved": "4%"}, "mean coordination number": {"bar": "missed, with an error in a change of 13% (15% among films), against a bar of 10% and 69% for predicting no change", "least_change_taken_as_resolved": "17%"}}}, "known_limit": "In the comparison with measurements, five of nine films with much La or Zr had a calculated κ of 1.6 to 1.8 times the measured one, though two of LaLuO₃ had a third too little. So a rise in κ that comes from adding either may not be real.", "atoms_in_the_cell": {"Hf": 15, "N": 24, "O": 35, "Sr": 13, "Zr": 14}, "density_g_per_cm3": 6.513, "youngs_modulus_gpa": 100.106, "mean_coordination": 5.452, "mean_bond_length_angstrom": 2.258, "formation_energy_ev_per_atom": -2.735, "static_dielectric_constant": 18.735, "refractive_index": 2.272, "tauc_gap_ev": 3.499, "bulk_modulus_gpa": 96.447, "shear_modulus_gpa": 37.719, "electronic_dielectric_constant": 4.864, "hse06_gap_between_levels_at_gamma_ev": 3.565, "failures": [], "structure_from_the_learned_potential": {"cubic_cell_side_angstrom": 11.532, "positions_angstrom": {"Hf": [[1.518, 4.484, 9.163], [3.639, 3.361, 0.916], [6.065, 8.602, 9.67], [3.744, 0.314, 6.53], [0.473, 0.554, 0.708], [9.059, 7.237, 11.434], [8.222, 8.189, 6.493], [4.804, 4.951, 9.99], [3.191, 9.856, 9.736], [5.227, 9.724, 3.59], [6.678, 10.377, 0.772], [6.785, 11.107, 6.595], [1.179, 8.686, 0.573], [2.72, 1.628, 9.565], [10.173, 3.864, 0.19]], "N": [[6.654, 6.848, 6.525], [7.872, 2.806, 1.952], [2.166, 10.399, 11.492], [10.908, 8.199, 11.158], [7.958, 8.935, 11.151], [3.052, 11.438, 8.506], [10.715, 2.119, 1.187], [0.659, 6.214, 8.253], [3.374, 5.404, 8.54], [8.475, 11.056, 1.923], [7.508, 9.346, 5.0], [7.003, 5.844, 3.132], [7.416, 3.698, 5.79], [4.321, 8.481, 8.519], [2.382, 4.346, 11.073], [5.273, 4.44, 0.494], [7.038, 9.44, 7.879], [2.602, 4.617, 2.405], [5.021, 9.822, 10.996], [4.88, 10.394, 5.634], [1.207, 7.569, 2.288], [5.476, 11.275, 2.201], [1.547, 2.686, 8.093], [9.383, 7.918, 2.094]], "O": [[1.98, 0.701, 2.083], [4.981, 7.809, 4.39], [8.79, 2.695, 10.619], [11.52, 10.247, 1.793], [7.736, 0.663, 5.183], [1.056, 1.43, 10.615], [4.058, 1.942, 5.395], [4.235, 2.891, 9.405], [5.494, 0.906, 7.402], [11.332, 9.157, 4.637], [10.084, 8.693, 7.643], [8.546, 5.266, 0.215], [3.496, 9.543, 2.617], [2.434, 7.274, 11.409], [5.711, 6.793, 10.423], [1.417, 3.057, 4.9], [6.403, 8.717, 2.172], [10.372, 1.815, 4.976], [8.126, 0.902, 7.794], [1.792, 0.252, 5.766], [4.442, 4.737, 4.958], [7.362, 0.297, 11.075], [0.225, 5.892, 4.385], [6.315, 4.268, 8.973], [11.127, 4.182, 10.066], [11.149, 5.124, 1.42], [11.021, 0.389, 7.348], [9.193, 7.098, 4.96], [3.762, 1.467, 11.502], [2.983, 7.787, 6.26], [10.251, 11.356, 11.15], [1.455, 8.803, 9.002], [4.226, 2.408, 2.638], [10.157, 3.285, 7.267], [9.299, 6.752, 9.48]], "Sr": [[8.953, 10.542, 9.181], [6.309, 1.674, 3.551], [11.216, 3.504, 3.331], [10.677, 1.8, 9.262], [0.642, 9.939, 6.906], [10.661, 5.508, 6.339], [4.652, 7.384, 1.038], [9.528, 10.986, 4.218], [6.408, 1.807, 9.583], [4.806, 3.513, 7.146], [2.759, 6.643, 4.188], [8.555, 4.601, 8.884], [1.59, 10.448, 3.673]], "Zr": [[6.45, 5.341, 5.072], [3.632, 11.362, 1.181], [1.526, 5.655, 1.038], [2.625, 7.2, 8.112], [0.543, 1.83, 6.386], [11.097, 7.678, 9.1], [9.714, 9.829, 0.955], [7.093, 4.561, 1.485], [3.238, 3.313, 4.086], [7.795, 7.748, 3.394], [8.738, 2.196, 6.244], [5.092, 8.333, 6.428], [8.708, 1.33, 0.796], [11.049, 7.522, 3.49]]}}, "structure_relaxed_by_dft": {"cubic_cell_side_angstrom": 11.515, "positions_angstrom": {"Hf": [[1.53, 4.461, 9.142], [3.619, 3.343, 0.905], [6.074, 8.587, 9.683], [3.731, 0.322, 6.514], [0.485, 0.54, 0.698], [9.048, 7.217, 11.418], [8.204, 8.191, 6.5], [4.795, 4.952, 9.977], [3.19, 9.837, 9.73], [5.252, 9.718, 3.597], [6.666, 10.367, 0.778], [6.769, 11.109, 6.586], [1.192, 8.691, 0.574], [2.725, 1.597, 9.548], [10.166, 3.859, 0.181]], "N": [[6.632, 6.846, 6.519], [7.85, 2.813, 1.946], [2.158, 10.425, 11.466], [10.902, 8.169, 11.151], [7.953, 8.933, 11.127], [3.056, 11.404, 8.485], [10.702, 2.114, 1.185], [0.659, 6.195, 8.241], [3.374, 5.372, 8.501], [8.487, 11.044, 1.92], [7.471, 9.343, 4.993], [6.963, 5.848, 3.099], [7.395, 3.703, 5.77], [4.32, 8.462, 8.525], [2.381, 4.36, 11.056], [5.251, 4.43, 0.491], [7.021, 9.434, 7.863], [2.591, 4.61, 2.399], [5.021, 9.815, 11.003], [4.872, 10.383, 5.638], [1.227, 7.548, 2.289], [5.491, 11.281, 2.226], [1.567, 2.658, 8.072], [9.369, 7.892, 2.085]], "O": [[1.97, 0.7, 2.099], [4.959, 7.798, 4.384], [8.782, 2.69, 10.597], [0.011, 10.213, 1.78], [7.722, 0.666, 5.165], [1.062, 1.462, 10.606], [4.06, 1.942, 5.364], [4.216, 2.9, 9.403], [5.473, 0.93, 7.39], [11.318, 9.13, 4.623], [10.052, 8.678, 7.617], [8.535, 5.243, 0.189], [3.515, 9.542, 2.606], [2.456, 7.286, 11.385], [5.731, 6.781, 10.452], [1.392, 3.046, 4.892], [6.411, 8.71, 2.173], [10.344, 1.799, 4.955], [8.103, 0.906, 7.781], [1.782, 0.243, 5.754], [4.424, 4.735, 4.937], [7.363, 0.303, 11.062], [0.209, 5.867, 4.382], [6.309, 4.259, 8.967], [11.114, 4.17, 10.028], [11.121, 5.13, 1.41], [10.981, 0.368, 7.331], [9.156, 7.084, 4.968], [3.75, 1.46, 11.475], [2.97, 7.782, 6.259], [10.259, 11.341, 11.12], [1.449, 8.796, 9.005], [4.186, 2.374, 2.616], [10.175, 3.25, 7.244], [9.283, 6.747, 9.456]], "Sr": [[8.94, 10.539, 9.157], [6.281, 1.72, 3.571], [11.173, 3.497, 3.325], [10.67, 1.786, 9.251], [0.639, 9.915, 6.895], [10.638, 5.493, 6.337], [4.664, 7.329, 1.109], [9.533, 10.983, 4.199], [6.385, 1.795, 9.575], [4.807, 3.509, 7.128], [2.754, 6.626, 4.191], [8.545, 4.584, 8.886], [1.604, 10.416, 3.676]], "Zr": [[6.425, 5.359, 5.059], [3.642, 11.356, 1.205], [1.526, 5.66, 1.03], [2.626, 7.181, 8.115], [0.524, 1.829, 6.376], [11.081, 7.673, 9.087], [9.705, 9.809, 0.938], [7.073, 4.56, 1.461], [3.21, 3.305, 4.069], [7.795, 7.738, 3.4], [8.719, 2.188, 6.225], [5.073, 8.33, 6.438], [8.7, 1.332, 0.805], [11.042, 7.498, 3.47]]}}, "run_times": ["melt and quench on the learned potential PET-MAD-S 1.6 (with VASP's single points, to correct its pressure), 6 runs (99 to 101 atoms): 7,509 to 7,868 s each on 4 vCPUs (AMD EPYC).", "r²SCAN+rVV10 relaxation in VASP, 6 runs (99 to 101 atoms): 361 to 1,408 s each on 16 vCPUs (AMD EPYC, Intel Xeon).", "r²SCAN response to a field in VASP, 4 runs (99 to 101 atoms): 1,350 to 3,814 s each on 16 vCPUs (AMD EPYC, Intel Xeon).", "r²SCAN+rVV10 force constants in VASP, 4 runs (99 to 101 atoms): 621 to 1,172 s each on 16 vCPUs (AMD EPYC).", "r²SCAN+rVV10 elastic constants in VASP, 6 runs (99 to 101 atoms): 990 to 2,969 s each on 16 vCPUs (AMD EPYC).", "HSE06 levels in VASP, 4 runs (99 to 101 atoms): 316 to 431 s each on 16 vCPUs (AMD EPYC).", "r²SCAN optical spectrum in VASP, 4 runs (99 to 101 atoms): 669 to 1,038 s each on 16 vCPUs (AMD EPYC, Intel Xeon)."]}